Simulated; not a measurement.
{"formula": "MnCO3", "space_group": "R-3c", "property": "phonon spectrum", "method": {"name": "harmonic phonons by finite displacements in r²SCAN+U", "program": "The DFT code for the forces and phonopy 4.13 for the interpolation, with our own scripts for the force constants and sums", "known_error": "In our tests of r²SCAN on magnetic insulators, mostly with a U, the highest optical frequency at Γ, without any longitudinal shift, was typically 1% from the measured one and at worst 35% (17 crystals), and the entropy, which lacks the spins' part, up to 22% too low (4)."}, "notes": ["The force constants are from frozen waves at 8 distinct wavevectors, on a superlattice that is at least 15 Å across.", "The LO–TO splitting is from Born charges and ε∞ found by perturbation theory with PBEsol+U, on the crystal as relaxed in PBEsol+U, with a U of 3.9 eV on Mn, so the longitudinal modes and the highest frequency are less sure than the rest.", "The optical frequencies at Γ are without the shift of the longitudinal modes.", "The sums over the modes are given whether or not the crystal survives to each temperature, and leave out anharmonicity, thermal expansion and the spins' part.", "An instability between the calculated wavevectors could be missed, as could a weak one to a uniform strain.", "The Debye temperature is that of a Debye spectrum with the same mean frequency, and can lie far from the usual one, which rests on the sound waves.", "The dispersion's lines are in the reciprocal axes of the conventional cell, and run from Γ up to the wave that doubles the primitive cell. A point with * is interpolated, which is least sure for the lowest branches, and can make a real mode imaginary. At ζ = 0 the longitudinal modes have their shift for that direction.", "Wavevectors q are in the reciprocal axes of the conventional cell.", "The remaining notes are on the crystal's structure and ground state.", "In our tests on oxides of divalent Mn or Ni, the gap in r²SCAN with a U was mostly too narrow, by up to 1.8 eV.", "r²SCAN+U can choose the wrong magnetic order, or give one to a crystal that really has none."], "structure": {"cell": {"a": 4.788, "c": 15.629}, "sites": [["Mn", "6b", 0, 0, 0], ["C", "6a", 0, 0, 0.25], ["O", "18e", 0.2686, 0, 0.25]], "relaxed_in": "r²SCAN+U (U = 1.7 eV on Mn)", "starting_structure": "a measured one from the Crystallography Open Database"}, "values": {"has_imaginary_modes": false, "highest_frequency_cm-1": 1554, "optical_frequencies_at_gamma_cm-1": [147, 158, 158, 184, 184, 193, 193, 240, 249, 282, 282, 288, 288, 309, 367, 713, 713, 719, 719, 844, 851, 1090, 1090, 1405, 1405, 1425, 1425], "highest_longitudinal_frequency_at_gamma_cm-1": 1554, "frequencies_at_zone_boundary_cm-1": {"q = (0, 1/2, 1)": [103, 110, 134, 143, 151, 176, 189, 200, 200, 209, 250, 259, 261, 313, 313, 318, 319, 323, 702, 704, 714, 719, 847, 850, 1088, 1090, 1419, 1437, 1463, 1528], "q = (0, 0, 3/2)": [104, 104, 104, 104, 168, 168, 197, 197, 197, 197, 228, 228, 284, 284, 284, 284, 375, 375, 716, 716, 716, 716, 856, 856, 1090, 1090, 1415, 1415, 1415, 1415], "q = (1/2, 0, 1/2)": [121, 121, 132, 132, 170, 170, 181, 181, 218, 218, 238, 238, 286, 286, 294, 294, 338, 338, 703, 703, 716, 716, 849, 849, 1089, 1089, 1433, 1433, 1503, 1503]}, "dispersion_cm-1": {"(ζ, 0, 0)": {"ζ = 0": [0, 0, 0, 147, 158, 165, 184, 184, 193, 212, 240, 249, 282, 288, 288, 309, 362, 367, 713, 713, 719, 721, 844, 851, 1090, 1091, 1405, 1425, 1425, 1554], "ζ = 3/4": [82, 86, 120, 161, 165, 168, 188, 196, 206, 212, 229, 244, 280, 286, 295, 306, 340, 351, 707, 712, 715, 717, 850, 851, 1090, 1090, 1416, 1433, 1465, 1470], "ζ = 3/2": [103, 110, 134, 143, 151, 176, 189, 200, 200, 209, 250, 259, 261, 313, 313, 318, 319, 323, 702, 704, 714, 719, 847, 850, 1088, 1090, 1419, 1437, 1463, 1528]}, "(ζ, ζ, 0)": {"ζ = 0": [0, 0, 0, 147, 158, 165, 184, 184, 193, 212, 240, 249, 282, 288, 288, 309, 362, 367, 713, 713, 719, 721, 844, 851, 1090, 1091, 1405, 1425, 1425, 1554], "ζ = 1/3*": [123, 130, 132, 135, 160, 167, 188, 196, 222, 224, 240, 248, 271, 288, 294, 312, 326, 331, 706, 706, 710, 711, 848, 848, 1087, 1089, 1433, 1438, 1498, 1507], "ζ = 1/2": [103, 110, 134, 143, 151, 176, 189, 200, 200, 209, 250, 259, 261, 313, 313, 318, 319, 323, 702, 704, 714, 719, 847, 850, 1088, 1090, 1419, 1437, 1463, 1528]}, "(0, 0, ζ)": {"ζ = 0": [0, 0, 0, 158, 158, 184, 184, 193, 193, 199, 240, 249, 282, 282, 288, 288, 367, 382, 713, 713, 719, 719, 851, 859, 1090, 1091, 1405, 1405, 1425, 1425], "ζ = 3/4*": [53, 53, 92, 144, 144, 183, 183, 203, 203, 209, 220, 244, 279, 279, 290, 290, 370, 380, 714, 714, 718, 718, 852, 859, 1089, 1090, 1408, 1408, 1422, 1422], "ζ = 3/2": [104, 104, 104, 104, 168, 168, 197, 197, 197, 197, 228, 228, 284, 284, 284, 284, 375, 375, 716, 716, 716, 716, 856, 856, 1090, 1090, 1415, 1415, 1415, 1415]}}, "density_of_states": {"bin_width_cm-1": 100, "percent_of_modes": [3, 24, 22, 11, 0, 0, 0, 13, 7, 0, 7, 0, 0, 0, 11, 3]}, "mean_frequency_cm-1": 550, "mean_frequency_by_element_cm-1": {"Mn": 182, "C": 1011, "O": 518}, "debye_temperature_of_the_mean_frequency_K": 1054, "widest_gap_cm-1": 320, "branch_groups": [{"branches": 18, "range_cm-1": [0, 382], "kinetic_energy_percent": {"O": 60, "Mn": 33}}, {"branches": 4, "range_cm-1": [702, 721], "kinetic_energy_percent": {"O": 93}}, {"branches": 2, "range_cm-1": [844, 859], "kinetic_energy_percent": {"C": 77, "O": 23}}, {"branches": 2, "range_cm-1": [1087, 1091], "kinetic_energy_percent": {"O": 100}}, {"branches": 4, "range_cm-1": [1405, 1554], "kinetic_energy_percent": {"C": 73, "O": 26}}], "zero_point_energy_meV_per_atom": 102.2, "vibrational_free_energy_meV_per_atom": {"50 K": 102, "100 K": 101, "200 K": 93, "298 K": 79, "600 K": 5, "1000 K": -142}, "vibrational_entropy_J_per_K_mol_atoms": {"50 K": 0.8, "100 K": 4.0, "200 K": 11.0, "298 K": 16.7, "600 K": 29.5, "1000 K": 40.7}, "isochoric_heat_capacity_J_per_K_mol_atoms": {"50 K": 2.3, "100 K": 7.3, "200 K": 12.8, "298 K": 15.8, "600 K": 20.7, "1000 K": 23.0}, "isochoric_specific_heat_at_298_K_J_per_g_K": 0.685, "mean_on_site_force_constant_N_per_m": {"Mn": 129, "C": 892, "O": 393}, "rms_displacement_along_one_axis_at_298_K_Å": {"Mn": 0.083, "C": 0.077, "O": 0.093}, "rms_displacement_along_one_axis_at_0_K_Å": {"Mn": 0.045, "C": 0.05, "O": 0.059}, "rms_displacement_by_axis_at_298_K_Å": {"Mn": {"c": 0.086, "perpendicular to c": 0.081}, "C": {"c": 0.083, "perpendicular to c": 0.075}, "O": {"c": 0.107, "perpendicular to c": 0.085}}}, "measured": ["The measured heat capacity is 16.16 J/(K·mol of atoms), at 298 K (assessed by Robie and Hemingway, U.S. Geological Survey Bulletin 2131, 1995).", "The measured standard entropy is 19.6 J/(K·mol of atoms), at 298 K (assessed by Robie and Hemingway, U.S. Geological Survey Bulletin 2131, 1995).", "The measured highest Raman-active phonon that isn't an LO mode is 1414 cm⁻¹, at room temperature, by Raman scattering, on a single crystal (Liang et al., Minerals, 2023).", "A measured heat capacity is at constant pressure, and so tends to lie above one at constant volume. It also includes any share of the spins and of the conduction electrons.", "A measured entropy includes any share of the spins and of the conduction electrons, and what expansion adds, which a value at a fixed volume leaves out.", "A measured frequency includes anharmonicity, which a harmonic one leaves out, and a mode that the measurement doesn't see can lie higher.", "Measured: heat capacity 81.5 J/(mol K), or 16.3 J/(K·mol of atoms) (298.15 K, evaluated table of thermochemical data).", "Measured: heat capacity 80.87 J/(mol K), or 16.17 J/(K·mol of atoms) (rhodochrosite, 300 K).", "Measured: heat capacity 19.48 cal/(mol K) (298 K, natural).", "Measured: highest zone-centre phonon 1419 cm⁻¹ (rhodochrosite (calcite type), 300 K, Raman spectroscopy).", "Measured: standard entropy 23.9 cal/(mol K) (rhodochrosite, 298.15 K).", "Measured: standard entropy 98.05 J/(mol K) (calcite type, 298.15 K, adiabatic calorimetry)."], "ground_state": {"method": "r²SCAN+U", "program": "dft", "energy_above_hull_meV_per_atom": 0, "magnetic_order": "antiferromagnetic"}, "notes_on_the_results": {"notes": ["The zone's boundary is listed only where a wave doubles the cell. The softest mode there has 81% of its kinetic energy on Mn and 17% on O. Mn moves furthest.", "The forces are those of its calculated antiferromagnetic order at 0 K."]}, "run_times": {"this_property": ["r²SCAN+U single point, 9 runs (10 atoms, 128 k-points, spin-polarised): 11 to 27 s each on 4 vCPUs (AMD EPYC), summing to 3.2 min.", "r²SCAN+U single point, 54 runs (spin-polarised): from 13 s (20 atoms, 64 k-points) to 39 s (40 atoms, 32 k-points) on 16 vCPUs (AMD EPYC), summing to 22 min.", "PBEsol+U single point, 2 runs (10 atoms, spin-polarised): 6 s (108 k-points) and 12 s (432 k-points) on 4 vCPUs (AMD EPYC).", "PBEsol+U relaxation (10 atoms, 108 k-points, spin-polarised, 6 steps): 11 s on 4 vCPUs (AMD EPYC).", "PBEsol+U single point with band energies (10 atoms, 432 k-points, bands at 141 k-points, spin-polarised): 7 s on 16 vCPUs (AMD EPYC).", "PBEsol+U single point with band energies (10 atoms, 432 k-points, bands at 40 k-points, spin-polarised): 16 s on 4 vCPUs (AMD EPYC).", "PBEsol+U DFPT permittivity and Born charges with their ground state (10 atoms, 108 k-points, spin-polarised): 40 s on 16 vCPUs (AMD EPYC).", "phonopy, phonon spectrum and thermal properties from given force constants (10 atoms): 3 s on 4 vCPUs (AMD EPYC).", "phonopy, phonon density of states from given force constants (10 atoms): 2 s on 4 vCPUs (AMD EPYC).", "phonopy, phonon dispersion from given force constants (10 atoms): 2 s on 4 vCPUs (AMD EPYC).", "Together these used 6.3 vCPU-hours."]}}